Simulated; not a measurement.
{"formula": "Y", "space_group": "R-3m", "property": "plasma frequency and Fermi velocity", "method": {"name": "r²SCAN", "program": "The DFT code and BoltzTraP2 26.3.1", "known_error": "In our tests on 28 metals, its plasma frequencies missed the measured ones by 13% in the median and were mostly too high, most of all in the magnets Fe and FeSn, at 1.7 and 2.6 times the measured."}, "notes": ["BoltzTraP2 interpolated the bands from 256 irreducible k-points. The sums over the Fermi surface are at 300 K, without spin–orbit coupling. The plasma frequency is Drude's, unscreened. All electrons are taken to have one mean free path λ, which isn't calculated. Correlations that make electrons heavier are left out.", "These are the figures of the magnetic order that is given, and can change much with that order.", "The remaining notes are on the crystal's structure and ground state.", "r²SCAN can give a metal moments that are too large, or that the real one lacks, and can choose the wrong order."], "values": {"plasma_frequency_eV": 2.68, "rms_fermi_velocity_1e5_m_per_s": 3.46, "resistivity_times_mean_free_path_1e-16_ohm_m2": 24.2, "lowest_plasma_frequency_eV": 1.44, "highest_plasma_frequency_eV": 3.13, "resistivity_times_mean_free_path_along_best_axis_1e-16_ohm_m2": 18.0, "resistivity_times_mean_free_path_along_worst_axis_1e-16_ohm_m2": 77.9}, "structure": {"cell": {"a": 3.636, "c": 26.3}, "sites": [["Y", "3a", 0, 0, 0], ["Y", "6c", 0, 0, 0.2225]], "relaxed_in": "r²SCAN", "starting_structure": "a calculated one from the Alexandria database"}, "ground_state": {"method": "r²SCAN", "program": "dft", "energy_above_hull_meV_per_atom": 4, "magnetic_order": "antiferromagnetic"}, "notes_on_the_results": {"notes": ["The plasma frequency is 3.13 eV in the ab plane and 1.44 along c, with a root mean square of 2.68. On their own k-mesh, these sums have 0.77 states per eV and atom at the Fermi level.", "The resistivity times λ is 18.0 × 10⁻¹⁶ Ω m² in the ab plane and 77.9 along c, with a harmonic mean of 24.2.", "The remaining notes are on the crystal's structure and ground state.", "r²SCAN puts another form of this element lower, and its energy above the hull is measured from that."]}, "run_times": {"this_property": ["r²SCAN single point with band energies, 3 runs (3 atoms, 2,700 k-points, spin-polarised): from 22 s (bands at 256 k-points) to 38 s (bands at 88 k-points) on 16 vCPUs, summing to 85 s.", "BoltzTraP2, band interpolation and Boltzmann transport, 2 runs (3 atoms, 6 bands): 5 s (88 irreducible k-points) and 5 s (256 irreducible k-points) on 4 vCPUs (AMD EPYC).", "Together these used 23 vCPU-minutes."]}}